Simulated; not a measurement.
{"formula": "LaY4As5", "space_group": "C2/m", "property": "optical response and colour of a metal", "method": {"name": "r²SCAN+rVV10", "program": "dft", "known_error": "In our tests on 21 metals, its reflectance near 633 nm missed the measured one by 4 percentage points in the median, but by 19 to 28 in copper, TiN and AuAl₂, and in an earlier test by 38 in VN."}, "notes": ["The spectrum is that of independent particles, without local fields or spin–orbit coupling. The free electrons' damping isn't calculated, but taken as 0.1 eV. The transitions between bands are smeared by 0.1 eV, and their lifetimes, which would smooth peaks and dips, are left out.", "A reflectance is a flat surface's at normal incidence, and the colour is that of its mirror reflection in daylight. They and ε are means over polarisations. The film is free-standing and has that mean ε, and the sunlight is AM1.5G. The sphere is far smaller than the wavelength, and a value for a range is a mean over photon energy.", "r²SCAN+rVV10 misplaces the f levels of La, so the transitions from or to them are unreliable.", "The lowest plasmon is taken as the first energy at which ε₁ rises through zero with an ε₂ under 2, or under 5 if that zero is sharp. The strongest peak of energy loss can lie far higher. Over 8 eV ε₁ often grazes zero, so the plasmon can be many eV wide, and another zero could have counted. Its energy hasn't been tested against measurement."], "structure": {"cell": {"a": 13.79, "b": 4.158, "c": 10.191, "beta": 119.48}, "sites": [["La", "2a", 0, 0, 0], ["Y", "4i", 0.2006, 0, 0.7958], ["Y", "4i", 0.4016, 0, 0.5998], ["As", "2c", 0, 0, 0.5], ["As", "4i", 0.2029, 0, 0.3075], ["As", "4i", 0.395, 0, 0.1044]], "relaxed_in": "r²SCAN+rVV10", "starting_structure": "a calculated one from the Alexandria database"}, "values": {"unscreened_plasma_energy_of_free_electrons_eV": 1.54, "polarisation_of_plasmon_and_onset": "none, as they are those of the mean ε", "lowest_plasmon_eV": 10.85, "interband_onset_eV": null, "reflectance_percent": {"450 nm": 35, "550 nm": 34, "633 nm": 36, "650 nm": 37}, "permittivity_at_633_nm": {"ε1": 8.2, "ε2": 10}, "interband_ε2": {"0.5 eV": 0.44, "0.75 eV": 2.7, "1 eV": 9.3, "1.25 eV": 10, "1.5 eV": 11, "2 eV": 9.8, "3 eV": 9.4, "5 eV": 9.2}, "colour_CIELAB": {"L*": 66, "a*": 2, "b*": 0, "C*": 2}, "sunlight_absorbed_by_an_opaque_piece_percent": 63, "daylight_through_a_10_nm_film_percent": 42, "width_of_hyperbolic_range_eV": 0.0, "absorption_of_a_small_sphere_in_water_um2_per_um3": {"400 to 700 nm": 11, "700 to 1350 nm": 4.2}, "mean_interband_ε2_from_800_to_2500_nm": 7.1}, "ground_state": {"method": "r²SCAN+rVV10", "program": "dft", "energy_above_hull_meV_per_atom": 14, "magnetic_order": "none"}, "notes_on_the_results": {"notes": ["The mean ε₁ first rises through zero at 0.39 eV, but with an ε₂ of 4.8 that is too damped to count as a plasmon. With such a loss a zero counts only if its width is under a fifth of its energy, and this one's width is 0.11 eV, which depends on the assumed damping. The lowest zero that is sharp, or has little loss, is the plasmon at 10.85 eV.", "Up to 8 eV, the mean ε₂ of the transitions between bands has local peaks of 12 at 1.6 eV and 10 at 4.3 eV. It is already over 1 at 0.3 eV, the lowest energy that is looked at, so no onset is given. But it falls under 1 higher up. Counting only energies below 5 eV, it stays there longest from 0.41 eV, and that stretch ends at 0.67 eV. A clear window, in which it stays under 1 just above the plasmon, is looked for only where the plasmon lies under 5 eV.", "The absorption of a small sphere of it in water has no strong, clear peak between 0.5 and 5 eV, but rises to 46 μm² per μm³ by 5 eV. The sphere's plasmon needs ε₁ near −3.5 and a small ε₂.", "From 5.83 eV to 5.89 eV, ε₁ is negative for one polarisation and positive for another. But to count as hyperbolic it has to be larger in size than ε₂ in both, and no such range is 0.05 eV wide. Within that stretch it comes nearest at 5.87 eV, where ε is −0.19 + 8.7i along b and 0.18 + 9.3i at 14° from c."]}, "run_times": {"this_property": ["r²SCAN+rVV10 single point with independent-particle optics (10 atoms, 288 k-points, 169 bands, k·p interpolation between the k-points): 76 s on 16 vCPUs (AMD EPYC)."]}}